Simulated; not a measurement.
{"formula": "ZrO2", "crystal": "monoclinic ZrO2", "space_group": "P2_1/c", "property": "how much a point defect lowers the lattice thermal conductivity", "of": {"defect": "Fe on Zr's site", "site": "4e (0.2237, 0.0419, 0.2903)", "charge": -1, "unpaired_electrons": 5, "guest's_distance_from_that_site_in_r²SCAN_Å": 0.12, "masses_amu": {"Fe": 55.8, "Zr": 91.2}, "1e20_per_cm3_as_percent_of_the_atoms": 0.12}, "series": ["Defects on Zr's site in monoclinic ZrO2, at a charge of −1, as scatterers of heat", "Fe on Zr's site in monoclinic ZrO2, at each charge, as a scatterer of heat", "Fe on Zr's site in different crystals, at a charge of −1, as a scatterer of heat"], "method": {"programs": "VASP 6.6.1 for the forces, phono3py 4.13 for three-phonon scattering and the Boltzmann equation, FourPhonon 1.3 for four-phonon scattering, and our own scripts for the sum over the three lowest branches, isotope scattering (by Tamura's formula), relaxations, force constants and T-matrix", "steps": ["The defect's spin and starting structure were taken from a separate search of ours in VASP, among several structures. By that search's energies in r²SCAN, set against HSE06's band edges, this is its stable charge for Fermi levels from 1.29 to 3.72 eV above the valence-band top, in a gap of 5.21 eV.", "It was relaxed in r²SCAN in supercells of 72 and 144 sites, and from r²SCAN's structure in HSE06 and in PBEsol in 72, each at that method's own lattice constants, in a uniform background charge, with its spin held. Its distances and stretching constants are given for the large supercell in r²SCAN, and for the small one in the other two. ", "In each of those, force constants were calculated for the guest and its first neighbours, and for any far-moved or spin-bearing atoms and their neighbours, by moves of ±0.02 Å, with symmetry used for equivalent atoms. In r²SCAN's small supercell that was done for the nearest 14 atoms, out to about the second neighbours, and every method takes the outer ones' part from there. HSE06 and PBEsol take the change from the small supercell to the large one from r²SCAN. Further out, to about 9 Å, the change in the force constants comes from the defect's strain and the pure crystal's third-order constants.", "Each phonon's rate of scattering is the T-matrix's, which holds to all orders for one defect in an endless crystal (after Mingo and others, 2010). It's averaged over the defect's orientations, multiplied by the concentration, and added to the phonon's other rates. A rate that is given for a frequency is a weighted mean over the phonons within about 12% of it, each scaled to it as the fourth power (or within about 20% and as the square, for the pure crystal's). So near a sharp resonance it can be far from the rate at that very frequency. Mass and bonds interfere, so their separate parts don't add up to the whole. A resonance here is a frequency at which one scattering channel's phase shift rises through an odd multiple of π/2, where that channel scatters as strongly as it can. It may be sharp or very broad, and is counted only if the shift goes on by at least 0.1π before it falls back. The shifts are found with the crystal's spectrum smoothed over about 0.2% of its highest frequency, so a resonance that needs a sharper feature of that spectrum, such as a flat band's edge, isn't counted. In 200 tests on coarser grids of frequencies and wavevectors, 96% gave the same result within 3%. In the others the lowest resonance moved by up to 60%, or was found on only one grid.", "The pure crystal was relaxed in each method, at 0 K and with no thermal expansion. HSE06's was relaxed in r²SCAN with the hybrid's change in the forces and stress added, as found in a supercell of 72 atoms.", "Its harmonic force constants come from moving each atom by ±0.02 Å, in r²SCAN in a supercell of 144 atoms. HSE06's and PBEsol's are those, plus the method's own difference from r²SCAN in 72 atoms. Each supercell has one k-point, away from Γ, and a cutoff of 420 eV. The dipoles' long-range part has VASP's Born charges in PBEsol, and the electronic permittivity in r²SCAN from our DFT code. It's multiplied by 1.04 in HSE06 and 0.92 in PBEsol, as fitted to their distant force constants.", "Its third- and fourth-order constants were fitted to the forces in small, randomly shaken supercells, in r²SCAN and in PBEsol. HSE06 has no fit of its own. It takes r²SCAN's, with the third order multiplied by 1.03, the ratio of the two methods' cubic forces in one shaken supercell.", "The conductivity is the lattice's alone, with three-phonon, four-phonon and natural isotope scattering, and is a mean over directions unless one is named. Relaxation times were summed over a mesh of 2,197 wavevectors, except in the three lowest branches, which our own script summed over 6,000 distinct ones that crowd towards Γ. There the three- and four-phonon rates are interpolated, with the three-phonon ones near Γ calculated on meshes two and four times as fine. For longer waves than were calculated, both are taken to fall as the square of the frequency. What the full solution of the Boltzmann equation adds to the relaxation times' result was taken from a mesh of 125 wavevectors, and the tunnelling between branches was added."], "known_error": "This method missed our pass mark against measurements at 300 K. For 11 impurities that give few free carriers, r²SCAN's added thermal resistivity is typically off by a factor of 1.6, either way, where the mark was 1.5. The worst three are off by 2.5 to 3, and the conductivity itself typically by 22%. Of 21 pairs of their samples that differ clearly, 15 are in the right order. A twelfth impurity gave no result. No oxide is in that check. It's much worse for dopants that give free carriers. For five in Si, 3C-SiC and GaN, the measured added resistivity is typically four times r²SCAN's, and can be far more, probably because the carriers' own scattering is left out. So these values aren't those of a crystal with that many free carriers. The change in the force constants is cut off beyond the nearest atoms, in every method alike. Against r²SCAN's own forces for a frozen sound wave, on ten dopants, that put the bonds' part of the scattering off by about 10% in the middle of the acoustic band, and by a typical factor of 1.5 (2.7 at worst) at the lowest frequencies tested, either way. Against published calculations of 12 defects, r²SCAN's added resistivity is within 40% for nine. For three shallow dopants it's about two to four times smaller than theirs, which we haven't explained."}, "results": {"r²SCAN": {"mean_conductivity_at_300_K_without_free_carriers_W_per_m_K": {"pure": 10.9, "1e17 per cm³": 10.9, "1e18 per cm³": 10.8, "1e19 per cm³": 10.7, "1e20 per cm³": 9.32, "1e21 per cm³": 5.63}, "defects_per_cm3_that_lower_it_by": {"a tenth": 6.3e+19, "half": "over 1e21"}, "with_1e20_defects_per_cm3": {"fall_at_300_K_percent": 14, "added_thermal_resistivity_at_300_K_m_K_per_kW": 15, "conductivity_at_300_K_with_part_of_the_scattering_W_per_m_K": {"the change of mass alone": 10.7, "the change of the bonds alone": 8.96}, "other_conductivities_W_per_m_K": {"along a, at 300 K": {"pure": 10.6, "with_defects": 9.06}, "along b, at 300 K": {"pure": 12.6, "with_defects": 10.7}, "across a and b, at 300 K": {"pure": 9.39, "with_defects": 8.17}, "at 200 K": {"pure": 17.6, "with_defects": 13.6}, "at 400 K": {"pure": 8.03, "with_defects": 7.21}, "at 600 K": {"pure": 5.47, "with_defects": 5.13}, "with boundaries that limit free paths to 20 nm, at 300 K": {"pure": 5.2, "with_defects": 4.72}, "with boundaries that limit free paths to 100 nm, at 300 K": {"pure": 7.6, "with_defects": 6.55}, "with boundaries that limit free paths to 1000 nm, at 300 K": {"pure": 9.68, "with_defects": 8.21}}, "below_which_half_of_the_heat_is_carried_by_relaxation_times_at_300_K": {"frequency_THz": {"pure": 2.9}, "free_path_nm": {"pure": 27}}, "mean_scattering_rates_of_phonons_at_300_K_per_ns": {"1.5 THz": {"by_the_defects": 4.1, "by_their_mass_alone": 0.074, "by_their_bonds_alone": 5.0, "in_the_pure_crystal": 55}, "2 THz": {"by_the_defects": 19, "by_their_mass_alone": 0.23, "by_their_bonds_alone": 34, "in_the_pure_crystal": 85}, "3 THz": {"by_the_defects": 81, "by_their_mass_alone": 1.5, "by_their_bonds_alone": 79, "in_the_pure_crystal": 170}, "4 THz": {"by_the_defects": 63, "by_their_mass_alone": 5.1, "by_their_bonds_alone": 88, "in_the_pure_crystal": 270}, "6 THz": {"by_the_defects": 65, "by_their_mass_alone": 21, "by_their_bonds_alone": 78, "in_the_pure_crystal": 480}, "8 THz": {"by_the_defects": 81, "by_their_mass_alone": 23, "by_their_bonds_alone": 97, "in_the_pure_crystal": 680}}}, "lowest_resonance": {"frequency_THz": 6.6}, "the_guest's_neighbours": [{"to": "2 O", "distance_Å": 1.96, "stretching_constant_eV_per_Å2": 4.1}, {"to": "1 O", "distance_Å": 2.08, "stretching_constant_eV_per_Å2": 1.3}, {"to": "1 O", "distance_Å": 2.16, "stretching_constant_eV_per_Å2": -0.8}, {"to": "1 O", "distance_Å": 2.2, "stretching_constant_eV_per_Å2": -0.8}, {"to": "1 O", "distance_Å": 2.31, "stretching_constant_eV_per_Å2": -2.3}, {"to": "1 O", "distance_Å": 2.48, "stretching_constant_eV_per_Å2": -2.3}], "Zr's_neighbours_in_the_pure_crystal": [{"to": "1 O", "distance_Å": 2.06, "stretching_constant_eV_per_Å2": 6.4}, {"to": "1 O", "distance_Å": 2.07, "stretching_constant_eV_per_Å2": 5.7}, {"to": "1 O", "distance_Å": 2.15, "stretching_constant_eV_per_Å2": 3.5}, {"to": "2 O", "distance_Å": 2.17, "stretching_constant_eV_per_Å2": 3.2}, {"to": "1 O", "distance_Å": 2.26, "stretching_constant_eV_per_Å2": 1.2}, {"to": "1 O", "distance_Å": 2.26, "stretching_constant_eV_per_Å2": -0.1}], "principal_stiffnesses_against_moving_that_atom_alone_eV_per_Å2": {"Fe": [9.4, 11.7, 12.2], "Zr in the pure crystal": [21.6, 22.9, 23.0]}}, "HSE06": {"mean_conductivity_at_300_K_without_free_carriers_W_per_m_K": {"pure": 10.7, "1e17 per cm³": 10.7, "1e18 per cm³": 10.7, "1e19 per cm³": 10.5, "1e20 per cm³": 9.27, "1e21 per cm³": 5.71}, "defects_per_cm3_that_lower_it_by": {"a tenth": 6.8e+19, "half": "over 1e21"}, "with_1e20_defects_per_cm3": {"fall_at_300_K_percent": 13, "added_thermal_resistivity_at_300_K_m_K_per_kW": 14, "conductivity_at_300_K_with_part_of_the_scattering_W_per_m_K": {"the change of mass alone": 10.6, "the change of the bonds alone": 8.93}, "other_conductivities_W_per_m_K": {"along a, at 300 K": {"pure": 10.7, "with_defects": 9.22}, "along b, at 300 K": {"pure": 12.0, "with_defects": 10.3}, "across a and b, at 300 K": {"pure": 9.44, "with_defects": 8.29}, "at 200 K": {"pure": 17.5, "with_defects": 13.7}, "at 400 K": {"pure": 7.95, "with_defects": 7.19}, "at 600 K": {"pure": 5.42, "with_defects": 5.1}, "with boundaries that limit free paths to 20 nm, at 300 K": {"pure": 5.15, "with_defects": 4.7}, "with boundaries that limit free paths to 100 nm, at 300 K": {"pure": 7.5, "with_defects": 6.51}, "with boundaries that limit free paths to 1000 nm, at 300 K": {"pure": 9.53, "with_defects": 8.17}}, "below_which_half_of_the_heat_is_carried_by_relaxation_times_at_300_K": {"frequency_THz": {"pure": 2.9}, "free_path_nm": {"pure": 27}}, "mean_scattering_rates_of_phonons_at_300_K_per_ns": {"1.5 THz": {"by_the_defects": 3.5, "by_their_mass_alone": 0.07, "by_their_bonds_alone": 4.4, "in_the_pure_crystal": 54}, "2 THz": {"by_the_defects": 17, "by_their_mass_alone": 0.22, "by_their_bonds_alone": 32, "in_the_pure_crystal": 86}, "3 THz": {"by_the_defects": 84, "by_their_mass_alone": 1.4, "by_their_bonds_alone": 76, "in_the_pure_crystal": 170}, "4 THz": {"by_the_defects": 60, "by_their_mass_alone": 5.0, "by_their_bonds_alone": 85, "in_the_pure_crystal": 280}, "6 THz": {"by_the_defects": 61, "by_their_mass_alone": 21, "by_their_bonds_alone": 74, "in_the_pure_crystal": 490}, "8 THz": {"by_the_defects": 77, "by_their_mass_alone": 22, "by_their_bonds_alone": 93, "in_the_pure_crystal": 690}}}, "lowest_resonance": {"frequency_THz": 2.9}, "the_guest's_neighbours": [{"to": "1 O", "distance_Å": 1.95, "stretching_constant_eV_per_Å2": 4.2}, {"to": "1 O", "distance_Å": 1.97, "stretching_constant_eV_per_Å2": 3.6}, {"to": "1 O", "distance_Å": 2.05, "stretching_constant_eV_per_Å2": 2.1}, {"to": "1 O", "distance_Å": 2.15, "stretching_constant_eV_per_Å2": -0.9}, {"to": "1 O", "distance_Å": 2.18, "stretching_constant_eV_per_Å2": -0.9}, {"to": "1 O", "distance_Å": 2.31, "stretching_constant_eV_per_Å2": -2.7}, {"to": "1 O", "distance_Å": 2.54, "stretching_constant_eV_per_Å2": -2.5}], "Zr's_neighbours_in_the_pure_crystal": [{"to": "1 O", "distance_Å": 2.05, "stretching_constant_eV_per_Å2": 6.2}, {"to": "1 O", "distance_Å": 2.06, "stretching_constant_eV_per_Å2": 5.4}, {"to": "3 O", "distance_Å": 2.15, "stretching_constant_eV_per_Å2": 3.3}, {"to": "1 O", "distance_Å": 2.25, "stretching_constant_eV_per_Å2": 1.0}, {"to": "1 O", "distance_Å": 2.26, "stretching_constant_eV_per_Å2": -0.5}], "principal_stiffnesses_against_moving_that_atom_alone_eV_per_Å2": {"Fe": [10.3, 11.8, 13.1], "Zr in the pure crystal": [22.1, 23.4, 23.7]}}, "PBEsol": {"mean_conductivity_at_300_K_without_free_carriers_W_per_m_K": {"pure": 10.8, "1e17 per cm³": 10.8, "1e18 per cm³": 10.8, "1e19 per cm³": 10.7, "1e20 per cm³": 9.4, "1e21 per cm³": 5.77}, "defects_per_cm3_that_lower_it_by": {"a tenth": 6.9e+19, "half": "over 1e21"}, "with_1e20_defects_per_cm3": {"fall_at_300_K_percent": 13, "added_thermal_resistivity_at_300_K_m_K_per_kW": 14, "conductivity_at_300_K_with_part_of_the_scattering_W_per_m_K": {"the change of mass alone": 10.7, "the change of the bonds alone": 9.0}, "other_conductivities_W_per_m_K": {"along a, at 300 K": {"pure": 10.4, "with_defects": 9.06}, "along b, at 300 K": {"pure": 12.8, "with_defects": 10.9}, "across a and b, at 300 K": {"pure": 9.34, "with_defects": 8.2}, "at 200 K": {"pure": 17.9, "with_defects": 14.0}, "at 400 K": {"pure": 7.98, "with_defects": 7.23}, "at 600 K": {"pure": 5.42, "with_defects": 5.11}, "with boundaries that limit free paths to 20 nm, at 300 K": {"pure": 5.16, "with_defects": 4.68}, "with boundaries that limit free paths to 100 nm, at 300 K": {"pure": 7.55, "with_defects": 6.55}, "with boundaries that limit free paths to 1000 nm, at 300 K": {"pure": 9.64, "with_defects": 8.27}}, "below_which_half_of_the_heat_is_carried_by_relaxation_times_at_300_K": {"frequency_THz": {"pure": 2.8}, "free_path_nm": {"pure": 28}}, "mean_scattering_rates_of_phonons_at_300_K_per_ns": {"1.5 THz": {"by_the_defects": 3.2, "by_their_mass_alone": 0.077, "by_their_bonds_alone": 3.8, "in_the_pure_crystal": 55}, "2 THz": {"by_the_defects": 13, "by_their_mass_alone": 0.24, "by_their_bonds_alone": 20, "in_the_pure_crystal": 86}, "3 THz": {"by_the_defects": 77, "by_their_mass_alone": 1.6, "by_their_bonds_alone": 97, "in_the_pure_crystal": 170}, "4 THz": {"by_the_defects": 70, "by_their_mass_alone": 5.1, "by_their_bonds_alone": 91, "in_the_pure_crystal": 270}, "6 THz": {"by_the_defects": 68, "by_their_mass_alone": 19, "by_their_bonds_alone": 80, "in_the_pure_crystal": 480}, "8 THz": {"by_the_defects": 85, "by_their_mass_alone": 23, "by_their_bonds_alone": 100, "in_the_pure_crystal": 710}}}, "lowest_resonance": {"frequency_THz": 6.6}, "the_guest's_neighbours": [{"to": "1 O", "distance_Å": 1.95, "stretching_constant_eV_per_Å2": 4.1}, {"to": "1 O", "distance_Å": 1.95, "stretching_constant_eV_per_Å2": 3.6}, {"to": "1 O", "distance_Å": 2.08, "stretching_constant_eV_per_Å2": 1.4}, {"to": "1 O", "distance_Å": 2.16, "stretching_constant_eV_per_Å2": -0.7}, {"to": "1 O", "distance_Å": 2.22, "stretching_constant_eV_per_Å2": -0.9}, {"to": "1 O", "distance_Å": 2.34, "stretching_constant_eV_per_Å2": -2.3}, {"to": "1 O", "distance_Å": 2.41, "stretching_constant_eV_per_Å2": -1.9}], "Zr's_neighbours_in_the_pure_crystal": [{"to": "1 O", "distance_Å": 2.05, "stretching_constant_eV_per_Å2": 6.1}, {"to": "1 O", "distance_Å": 2.06, "stretching_constant_eV_per_Å2": 5.7}, {"to": "1 O", "distance_Å": 2.15, "stretching_constant_eV_per_Å2": 3.6}, {"to": "1 O", "distance_Å": 2.15, "stretching_constant_eV_per_Å2": 3.3}, {"to": "1 O", "distance_Å": 2.17, "stretching_constant_eV_per_Å2": 3.3}, {"to": "1 O", "distance_Å": 2.23, "stretching_constant_eV_per_Å2": 1.7}, {"to": "1 O", "distance_Å": 2.25, "stretching_constant_eV_per_Å2": 0.0}], "principal_stiffnesses_against_moving_that_atom_alone_eV_per_Å2": {"Fe": [8.6, 11.1, 11.4], "Zr in the pure crystal": [21.0, 22.5, 22.7]}}}, "agreement": "At 300 K, 1e20 of these defects per cm³ lower the mean conductivity by 14% in r²SCAN, 13% in HSE06 and 13% in PBEsol. So the methods agree closely on the added resistivity, whose largest value is 1.08 times the smallest. Beside that of the Zr that it replaces, the guest's mean stiffness is 51% lower in r²SCAN, 49% lower in HSE06 and 53% lower in PBEsol. In every method the change of the bonds alone scatters more than that of mass. The lowest resonance is at 6.6 THz in r²SCAN, 2.9 THz in HSE06 and 6.6 THz in PBEsol.", "structure": {"host": {"cell_in_Å": {"r²SCAN": {"a": 5.153, "b": 5.229, "c": 5.327, "β": 99.356}, "HSE06": {"a": 5.146, "b": 5.204, "c": 5.318, "β": 99.431}, "PBEsol": {"a": 5.128, "b": 5.215, "c": 5.293, "β": 99.557}}, "sites_in_r²SCAN": [["Zr", "4e", 0.2237, 0.0419, 0.2903], ["O", "4e", 0.0506, 0.7425, 0.5215], ["O", "4e", 0.4302, 0.1654, 0.6567]], "starting_structure": "a measured one from the Crystallography Open Database"}, "the_guest's_place_in_r²SCAN_as_fractions_of_the_cell": [0.246, 0.04, 0.3], "nearby_atoms_in_r²SCAN_in_Å_from_the_guest_with_x_along_a_and_y_in_the_plane_of_a_and_b": [["Fe", 0.0, 0.0, 0.0], ["O", 1.03, 1.5, -0.75], ["O", 1.62, -1.07, 0.23], ["O", 0.64, 0.64, 1.87], ["O", -0.75, -1.42, -1.44], ["O", -1.66, 1.11, 0.92], ["O", -1.2, -1.58, 1.18], ["O", -1.32, 1.13, -1.76], ["Zr", 2.36, -0.43, 2.14], ["Zr", -0.53, 2.16, 2.54], ["Zr", 0.3, 2.15, -2.67], ["Zr", -2.3, -2.56, -0.47], ["Zr", -2.73, -0.42, 2.13], ["Zr", -2.31, 2.58, -0.47]]}, "notes": {"on all the methods": ["These values are for this defect alone, spread at random, with no clusters or precipitates. The higher concentrations may be far more than the crystal can dissolve.", "A charged defect comes with free carriers or with other defects that balance its charge, and their own scattering is left out, as is any heat that carriers conduct. For a shallow dopant, the free carriers can scatter more than the dopant does.", "The charge's pull on the ions is included only within the supercell. In 16 tests in r²SCAN, carrying it on to 11 Å by Coulomb's law typically raised the added resistivity by about 10% (from −4 to +21%), so it's probably a little low here, unless other charges screen that pull. The rates at the lowest frequencies typically rose by half, and at most nearly threefold, while some others fell. In 56 more tests it moved the lowest resonance by over 10% in about a tenth, and at most by a factor of two.", "Scattering by the defect's spin, or by its hopping between equivalent distortions, is left out.", "Spin–orbit coupling is left out.", "In r²SCAN, the added resistivity at 1e20 per cm³ changes by 1.2% without the finest mesh of wavevectors, by relaxation times, and by 0.95% if the second neighbours' own force constants come from the strain alone.", "One of the pure crystal's shear moduli can be found from its long waves in two ways, which elasticity requires to agree. As speeds of sound, they differ by 9% in r²SCAN, probably from errors in the supercell's most distant force constants. ", "The fit of r²SCAN's third-order constants leaves 11% of the cubic forces unexplained, against 3 to 6% in most of our crystals, so the pure crystal's scattering is less sure.", "The pure crystal's own force constants and scattering rates were calculated once beforehand, in 842 core-hours, which the runs below leave out.", "VASP prints its BRMIX warning once in a charged cell's first, rough run, since that starts from neutral atoms' density. That one is harmless."]}, "run_times": ["r²SCAN relaxation in VASP, 2 runs (72 atoms): 361 to 1,511 s each on 16 vCPUs (Intel Xeon).", "r²SCAN force constants in VASP, 7 runs (72 atoms): 1,783 to 5,487 s each on 16 vCPUs (AMD EPYC, Intel Xeon).", "the change in the force constants, and the supercell's stability, 4 runs: 2 to 3 s each on 4 vCPUs (AMD EPYC, Intel Xeon).", "r²SCAN relaxation in VASP (144 atoms): 2,748 s on 32 vCPUs (AMD EPYC).", "r²SCAN force constants in VASP, 8 runs (144 atoms): 2,678 to 5,064 s each on 32 vCPUs (AMD EPYC, Intel Xeon).", "the T-matrix, and the Boltzmann equation in phono3py, 3 runs: 159 to 252 s each on 16 vCPUs (AMD EPYC, Intel Xeon).", "the scattering's phase shifts, for any resonances, 3 runs: 63 to 74 s each on 16 vCPUs (Intel Xeon).", "HSE06 relaxation in VASP (72 atoms): 1,665 s on 32 vCPUs (AMD EPYC).", "HSE06 single point, with the orbitals' phases, in VASP (72 atoms): 829 s on 32 vCPUs (Intel Xeon).", "HSE06 force constants in VASP, 8 runs (72 atoms): 2,796 to 5,198 s each on 32 vCPUs (AMD EPYC, Intel Xeon).", "PBEsol relaxation in VASP (72 atoms): 524 s on 16 vCPUs (Intel Xeon).", "PBEsol force constants in VASP, 2 runs (72 atoms): 1,924 to 2,353 s each on 16 vCPUs (Intel Xeon)."]}